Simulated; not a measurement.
{"formula": "YSc2MgIn4", "space_group": "R-3m", "property": "relaxed structure and formation energy", "method": {"name": "r²SCAN", "program": "dft", "known_error": "On alloys and other crystals with few anions or none in our tests, it missed measured formation enthalpies by 0.05 eV per atom and volumes by 1.5% on average. Its competing phases and elements may have used any of our builds. Put on one zero, their energies agreed within 0.13 meV per atom in nine of ten, but about one magnetic run in fifty ended in another state."}, "notes": ["A learned potential took the relaxation's first steps, and DFT finished it. No distortion of lower symmetry was looked for, except any that an order of spins or orbitals brings, so the crystal may be unstable against one.", "The hull is built from a list of measured and predicted phases of these elements, in the same method. Most of those were relaxed by a learned potential and then loosely by DFT, which in a few left the potential's cell as it was.", "In our tests the cohesive energies of 22 transition metals missed by 0.4 eV per atom on average, and a compound carries its elements' errors in proportion.", "The states at the Fermi level are averaged over about 0.1 eV.", "A label such as In1 counts that element's sites, in the structure's order.", "Our list of phases has no other structure of this formula, so none was compared."], "structure": {"cell": {"a": 5.059, "c": 25.498}, "sites": [["Y", "3a", 0, 0, 0], ["Sc", "6c", 0, 0, 0.2461], ["Mg", "3b", 0, 0, 0.5], ["In", "6c", 0, 0, 0.1265], ["In", "6c", 0, 0, 0.3783]], "relaxed_in": "r²SCAN", "before_relaxation": {"source": "a calculated one from the Alexandria database", "space_group": "R-3m", "cell": {"a": 5.081, "c": 25.573}, "sites": [["Y", "3a", 0, 0, 0], ["Sc", "6c", 0, 0, 0.2464], ["Mg", "3b", 0, 0, 0.5], ["In", "6c", 0, 0, 0.1261], ["In", "6c", 0, 0, 0.3782]]}}, "values": {"formation_energy_eV_per_atom": -0.429, "energy_above_hull_meV_per_atom": 108, "cohesive_energy_eV_per_atom": 3.36, "band_gap_eV": 0.0, "states_at_fermi_level_per_eV_per_atom": 0.56, "unenhanced_sommerfeld_coefficient_mJ_per_K2_per_mol_of_atoms": 1.33, "density_g_per_cm3": 5.84, "volume_Å3_per_atom": 23.55, "magnetic_order": "none", "dimensions_of_bonding": 3, "is_polar": false, "nearest_neighbours_Å": {"Sc–In": 3.05, "Mg–In": 3.1, "Y–In": 3.14}, "neighbours": {"Y": "8 In (6 at 3.14 and 2 at 3.22 Å) and 6 Sc at 3.67 Å", "Sc": "8 In at 3.05 to 3.37 Å, 3 Mg at 3.55 Å and 3 Y at 3.67 Å", "Mg": "8 In at 3.10 Å and 6 Sc at 3.55 Å", "In1": "4 Sc (1 at 3.05 and 3 at 3.09 Å), 3 Mg at 3.10 Å, 1 Y at 3.22 Å and 6 In (3 at 3.57 and 3 at 3.58 Å)", "In2": "1 Mg at 3.10 Å, 4 Sc (3 at 3.11 and 1 at 3.37 Å), 3 Y at 3.14 Å and 6 In (3 at 3.58 and 3 at 3.71 Å)"}, "lowest_mixture_of_other_formulas": [{"formula": "ScIn", "space_group": "P4/mmm", "share_of_atoms": 0.5, "formation_energy_eV_per_atom": -0.556, "structure_is_from": "the Materials Project"}, {"formula": "YMgIn2", "space_group": "P4/mmm", "share_of_atoms": 0.5, "formation_energy_eV_per_atom": -0.517, "structure_is_from": "Alexandria"}], "energy_above_that_mixture_meV_per_atom": 108}, "notes_on_the_results": {"notes": ["The formation energy is relative to hcp Y (ferromagnetic in r²SCAN, unlike the real metal; the moments lower that metal by about 40 meV per Y atom), hcp Sc (ferromagnetic in r²SCAN, unlike the real metal; the moments lower that metal by about 40 meV per Sc atom), hcp Mg and tetragonal In.", "No lower state came from starting with parallel or opposed spins."]}, "run_times": {"relaxation_and_ground_state": ["The learned potential PET-MAD, first guess at the structure, which DFT may not use (8 atoms): 9 s on 4 vCPUs (AMD EPYC).", "r²SCAN single point, 10 runs: from 6 s (8 atoms, 49 k-points, spin-polarised) to 48 s (16 atoms, 98 k-points, spin-polarised, light settings) on 4 vCPUs, summing to 2.5 min.", "r²SCAN single point, 2 runs (16 atoms, 128 k-points, spin-polarised, light settings): 20 to 51 s each on 16 vCPUs (Intel Xeon).", "r²SCAN relaxation (8 atoms, 242 k-points, 5 steps): 8 s on 16 vCPUs (Intel Xeon).", "r²SCAN single point with band energies (8 atoms, 256 k-points, bands at 150 k-points): 12 s on 16 vCPUs (Intel Xeon).", "Together these used 35 vCPU-minutes."]}}